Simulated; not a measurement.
{"formula": "CeRh2O5", "space_group": "Pnma", "property": "electric field gradients and quadrupole couplings", "method": {"name": "r²SCAN", "program": "dft", "known_error": "In our tests on 74 crystals, 83 quadrupole couplings of various elements lay typically 10% from the measured ones, and within 25% four times in five, though small ones can be far off."}, "notes": ["The gradients are for atoms at rest. Vzz is the tensor's principal value of largest size. A coupling is the size of eQVzz/h, for the isotope's tabulated quadrupole moment Q (Stone, IAEA, INDC(NDS)-0833, 2021). A site's number counts its element's sites in the structure's order.", "Spin–orbit coupling is left out, which can move the gradients at and beside Ce. In our tests it moved some heavy elements' by next to nothing, and Bi's in Bi₂Se₃ by over half."], "caution": "Some of these results are doubtful; see the notes after them.", "structure": {"cell": {"a": 7.203, "b": 9.83, "c": 5.133}, "sites": [["Ce", "4c", 0.2367, 0.25, 0.2021], ["Rh", "8d", 0.0827, 0.5588, 0.2499], ["O", "4c", 0.3777, 0.25, 0.5829], ["O", "8d", 0.0167, 0.122, 0.4052], ["O", "8d", 0.1663, 0.0554, 0.9336]], "relaxed_in": "r²SCAN", "starting_structure": "a calculated one from the Materials Project"}, "values": {"sites": {"Ce": {"Vzz_1e21_V_per_m2": null}, "Rh": {"Vzz_1e21_V_per_m2": 3.31, "asymmetry": 0.64}, "O1": {"Vzz_1e21_V_per_m2": 7.63, "asymmetry": 0.84, "Vzz_axis": "along b", "isotope": "17O", "quadrupole_coupling_size_MHz": 4.72, "highest_NQR_line_MHz": 1.28}, "O2": {"Vzz_1e21_V_per_m2": -8.09, "asymmetry": 0.49, "Vzz_axis": "at 86° to its shortest bond (to Rh)", "isotope": "17O", "quadrupole_coupling_size_MHz": 5.01, "highest_NQR_line_MHz": 1.44}, "O3": {"Vzz_1e21_V_per_m2": -8.5, "asymmetry": 0.45, "Vzz_axis": "at 80° to its shortest bond (to Rh)", "isotope": "17O", "quadrupole_coupling_size_MHz": 5.26, "highest_NQR_line_MHz": 1.52}}}, "ground_state": {"method": "r²SCAN", "program": "dft", "energy_above_hull_meV_per_atom": 0, "magnetic_order": "none"}, "notes_on_the_results": {"notes": ["In 10²¹ V/m², Vzz comes out as −8.2 (asymmetry 0.04) at Ce. That isn't given as a value, since the f shell may be partly filled, and this calculation can't be relied on for which of its orbitals are filled.", "By Löwdin's projections, O1's p orbital along the axis of Vzz holds 1.53 electrons, and the two across it 1.67 each on average; O2's p orbital along the axis of Vzz holds 1.73 electrons, and the two across it 1.55 each on average; O3's p orbital along the axis of Vzz holds 1.74 electrons, and the two across it 1.57 each on average. These counts move charge from anions to cations, so they compare only between sites with like neighbours, and to about 0.03 electron. In our tests an imbalance of under 0.2 electron followed the gradient poorly.", "Where the asymmetry is near 1, Vzz's sign and axis say little.", "The remaining notes are on the crystal's structure and ground state.", "In our tests on compounds of Rh, Ir, Pd, Pt or Au with oxygen or a halogen, so narrow a gap in r²SCAN was typically 45 to 65% narrower than HSE06's, which may itself be too wide."]}, "run_times": {"this_property": ["r²SCAN single point with electric field gradients (32 atoms, 108 k-points): 34 s on 16 vCPUs (AMD EPYC).", "r²SCAN single point (32 atoms, 108 k-points): 48 s on 16 vCPUs (AMD EPYC).", "Together these used 22 vCPU-minutes."]}}